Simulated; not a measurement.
{"formula": "MgS", "space_group": "R3m", "property": "band gap", "method": {"name": "HSE06, without phonons or spin–orbit coupling, but for the values that name the coupling", "program": "dft"}, "structure": {"cell": {"a": 4.021, "c": 77.766}, "sites": [["Mg", "3a", 0, 0, 0], ["Mg", "3a", 0, 0, 0.0832], ["Mg", "3a", 0, 0, 0.1664], ["Mg", "3a", 0, 0, 0.2496], ["Mg", "3a", 0, 0, 0.6248], ["Mg", "3a", 0, 0, 0.7083], ["Mg", "3a", 0, 0, 0.7915], ["Mg", "3a", 0, 0, 0.8747], ["S", "3a", 0, 0, 0.0316], ["S", "3a", 0, 0, 0.1148], ["S", "3a", 0, 0, 0.198], ["S", "3a", 0, 0, 0.2812], ["S", "3a", 0, 0, 0.6564], ["S", "3a", 0, 0, 0.7398], ["S", "3a", 0, 0, 0.823], ["S", "3a", 0, 0, 0.9062]], "relaxed_in": "r²SCAN", "starting_structure": "a guess, made by putting other elements into another crystal's structure, and relaxing or resizing it with learned potentials"}, "values": {"band_gap_eV": 4.52, "gap_type": "direct", "valence_top_at": "Γ", "conduction_bottom_at": "Γ", "least_direct_gap_eV": 4.52, "band_gap_with_spin_orbit_eV": 4.5}, "ground_state": {"method": "r²SCAN", "program": "dft", "energy_above_hull_meV_per_atom": 25, "band_gap_eV": 4.14, "magnetic_order": "none"}, "notes_on_the_results": {"notes": ["The gap with spin–orbit coupling is HSE06's, less the 0.02 eV that the coupling takes from the gap in r²SCAN on this structure.", "The remaining notes are on the crystal's structure and ground state.", "The crystal lies 25 meV per atom above another structure of this formula, a measured one (COD 9008672) in space group Fm-3m."], "on_the_method": {"known_error": "In our tests on crystals other than halides to which it gave 4 to 6 eV, HSE06 missed 14 measured band gaps by 0.4 eV on average, nearly always too narrow, and 28 edges of absorption by as much, either way."}}, "run_times": {"this_property": ["HSE06 single point with band energies (16 atoms, 25 k-points, bands at 3 k-points): 37 s on 16 vCPUs (AMD EPYC).", "r²SCAN+SOC single point with band energies (16 atoms, 49 k-points, with a search for the band edges over many further k-points): 38 s on 16 vCPUs (AMD EPYC).", "Together these used 20 vCPU-minutes.", "Of these, the runs added for a study of the band edges with spin–orbit coupling (methods run: r²SCAN+SOC) used 10 vCPU-minutes.", "A calculation may also rest on runs that weren't added for it."]}}